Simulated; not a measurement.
{"formula": "MgHfIn", "space_group": "P6_3/mmc", "property": "plasma frequency and Fermi velocity", "method": {"name": "r²SCAN", "program": "The DFT code and BoltzTraP2 26.3.1", "known_error": "In our tests on 28 metals, its plasma frequencies missed the measured ones by 13% in the median and were mostly too high, most of all in the magnets Fe and FeSn, at 1.7 and 2.6 times the measured."}, "notes": ["BoltzTraP2 interpolated the bands from 5691 irreducible k-points. The sums over the Fermi surface are at 300 K, without spin–orbit coupling. The plasma frequency is Drude's, unscreened. All electrons are taken to have one mean free path λ, which isn't calculated. Correlations that make electrons heavier are left out."], "values": {"plasma_frequency_eV": 3.21, "rms_fermi_velocity_1e5_m_per_s": 5.26, "resistivity_times_mean_free_path_1e-16_ohm_m2": 27.0, "lowest_plasma_frequency_eV": 2.15, "highest_plasma_frequency_eV": 4.66, "resistivity_times_mean_free_path_along_best_axis_1e-16_ohm_m2": 13.9, "resistivity_times_mean_free_path_along_worst_axis_1e-16_ohm_m2": 51.1}, "structure": {"cell": {"a": 4.807, "c": 6.309}, "sites": [["Mg", "2c", "1/3", "2/3", 0.25], ["Hf", "2a", 0, 0, 0], ["In", "2d", "1/3", "2/3", 0.75]], "relaxed_in": "r²SCAN", "starting_structure": "a calculated one from the Alexandria database"}, "ground_state": {"method": "r²SCAN", "program": "dft", "energy_above_hull_meV_per_atom": 20, "magnetic_order": "none"}, "notes_on_the_results": {"notes": ["The plasma frequency is 2.15 eV in the ab plane and 4.66 along c, with a root mean square of 3.21. On their own k-mesh, these sums have 0.30 states per eV and atom at the Fermi level.", "The resistivity times λ is 51.1 × 10⁻¹⁶ Ω m² in the ab plane and 13.9 along c, with a harmonic mean of 27.0."]}, "run_times": {"this_property": ["r²SCAN single point with band energies, 2 runs (6 atoms, 448 k-points): 11 s (bands at 144 k-points) and 12 s (bands at 70 k-points) on 4 vCPUs (AMD EPYC).", "r²SCAN single point with band energies, 10 runs (6 atoms, 448 k-points): from 8 s (bands at 320 k-points) to 26 s (bands at 2,845 k-points) on 16 vCPUs (AMD EPYC), summing to 2.3 min.", "BoltzTraP2, band interpolation and Boltzmann transport, 5 runs (6 atoms, 4 bands): from 5 s (70 irreducible k-points) to 57 s (2,100 irreducible k-points) on 4 vCPUs (Intel Xeon), summing to 85 s.", "BoltzTraP2, band interpolation and Boltzmann transport (6 atoms, 4 bands, 5,691 irreducible k-points): 3.4 min on 32 vCPUs (AMD EPYC).", "Together these used 2.5 vCPU-hours."]}}